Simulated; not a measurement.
{"formula": "LaF3", "space_group": "Pmmn", "property": "band gap under pressure", "method": {"name": "r²SCAN, from cells of slightly less and more volume with the shape and atoms relaxed, at 0 K", "program": "dft", "known_error": "In our tests of r²SCAN on nine mostly stiff crystals without moments, the gap's dE/d ln V was on average 1.0 eV from the measured one and its dE/dP 7 meV per GPa, though a soft crystal's error per GPa can be many times that."}, "notes": ["The remaining notes are on the crystal's structure and ground state.", "The gap of a halide in r²SCAN is typically 25 to 35% too narrow, by our tests."], "caution": "The crystal's structure or ground state is in some doubt; see the notes after the results.", "values": {"gap_slope_with_pressure_meV_per_GPa": null, "gap_slope_with_log_volume_eV": null, "least_direct_gap_slope_with_log_volume_eV": null, "hydrostatic_bulk_modulus_GPa": null}, "structure": {"origin_choice": 2, "cell": {"a": 4.149, "b": 5.262, "c": 4.642}, "sites": [["La", "2a", 0.25, 0.25, 0.224], ["F", "2b", 0.25, 0.75, 0.116], ["F", "4e", 0.25, 0.0031, 0.6715]], "relaxed_in": "r²SCAN", "starting_structure": "a calculated one from the Materials Project"}, "ground_state": {"method": "r²SCAN", "program": "dft", "energy_above_hull_meV_per_atom": 95, "band_gap_eV": 6.27, "magnetic_order": "none"}, "notes_on_the_results": {"notes": ["Under pressure the cell's shape doesn't follow smoothly, so the numbers that follow may be far off, and don't count as results. With 2% less and more volume (steps of 0.02 in ln V), and the shape and atoms relaxed, the pressure changes by +1.56 and −0.66 GPa, which is a bulk modulus of 55.6 GPa. Each 1% of volume changes a by −0.08%, b by −0.16% and c by 1.25%. The r²SCAN gap changes by −9 meV when squeezed and by +25 meV when stretched. Those make no single slope. The squeezed side alone gives a dE/d ln V of 0.43 eV and the stretched side 1.27, and neither counts as a result. The least direct gap changes by −9 meV when squeezed and by +25 meV when stretched. Those make no single slope. The squeezed side alone gives a dE/d ln V of 0.43 eV and the stretched side 1.27, and neither counts as a result.", "The remaining notes are on the crystal's structure and ground state.", "The crystal lies 95 meV per atom above another structure of this formula, a measured one (COD 9017319) in space group P-3c1."]}, "run_times": {"this_property": ["r²SCAN relaxation in a fixed cell, 8 runs (8 atoms, 360 k-points): from 6 s (3 steps) to 9 s (4 steps) on 16 vCPUs (AMD EPYC), summing to 58 s.", "r²SCAN single point with band energies, 3 runs (8 atoms, 96 k-points): from 6 s (bands at 72 k-points) to 7 s (bands at 55 k-points) on 4 vCPUs (AMD EPYC), summing to 20 s.", "Together these used 17 vCPU-minutes."]}}